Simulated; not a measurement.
{"material": "Al0.67Sc0.33N with Y on 8.33% of the cation sites, as a (0001) film at +1% biaxial strain", "series": ["Wurtzites with 4 Y on cation sites, in a cell of 48 formula units, as a film at +1% strain: the host changes", "Al0.67Sc0.33N with 4 X on cation sites, in a cell of 48 formula units, as a film at +1% strain: the element X changes", "Al0.67Sc0.33N with 4 Y on cation sites, in a cell of 48 formula units, as a film: the strain changes", "Al0.67Sc0.33N with n Y on cation sites, in a cell of 48 formula units, as a film at +1% strain: the number n changes"], "method": "Plane-wave PAW DFT in our DFT code, with static nuclei, in a neutral periodic cell of 48 formula units, Al28Sc16Y4N48. Structures were searched with the learned potential PET-MAD, which also proposed the steps, and relaxed on r²SCAN+rVV10's forces at the k-point (¼, ¼, ¼). Values in r²SCAN, PBEsol and LDA are each relaxed again in that functional, on its own lattice, and HSE06's are single points on the r²SCAN+rVV10 structures. Energies, gaps and charges are taken on four k-points that include Γ, after a search for lower electronic states, which also tries spin in the main method, and in the others if the gap is narrow. A gap is between the last filled and the first empty level there, a defect's included. The smooth cutoff is centred at 570 eV, or 510 eV in HSE06. The film is a bulk cell with no surfaces, whose plane is held at this strain from the same composition's stress-free wurtzite phase (positive is tensile). Its height is free. The cations are in one fixed quasi-random arrangement. Coordinations are Hoppe's effective ones, with their weighted bond lengths. The dopants' and vacancies' sites aren't searched again in the reversed state, so it can differ in energy. Uniform reversal is a climbing elastic band on which the columns of atoms along c are held in step. The atoms are otherwise free. A barrier is its top over the starting state. That top wasn't tested for a second unstable direction, so a lower way may lie beside it. The polarisation is half the charge that a reversal moves along c, by Berry phases. Those phases, and the images' and the reversed state's energies, are at (¼, ¼, ¼). The steepest slope is the field along c at which the band's own path would run downhill throughout. Nothing is relaxed in a field, so it only estimates the intrinsic coercive field. Real films switch by nuclei and moving walls, at lower fields. The free path holds no atoms, and its barrier depends on the cell's size. It was searched with PET-MAD, on which its way between the saddles rests. The other methods have only the saddle that is highest in the main one.", "known_errors": ["The checks against measurements give mean differences, for r²SCAN+rVV10 unless another method is named. Our marks were set beforehand. A value's is in brackets, and changes between compositions or stresses have to be within 50% of their size, with 80% going the right way.", "The polarisation, against the remanent one of AlScN, AlBN, AlYN, AlGdN, GaScN and ZnMgO films: 7% off on 15 values (mark 10%); the changes are 37% off; 6 of 6 go the right way. This met our marks.", "The steepest slope of a uniform reversal's energy against its polarisation, in stress-free cells, against alloy films' coercive fields: 4.0 times as large on 9 values (mark 50%). This missed our marks. In clamped AlScN it's 6 times. Films switch by nuclei and moving walls.", "That slope's relative changes, against those of coercive fields: the changes are 39% off; 12 of 14 go the right way. This met our marks.", "Barriers have no measured values. Other dopants weren't checked, nor the effects of vacancies.", "VASP's r²SCAN+rVV10 differs by 1% on 6 barriers (of 228 meV per formula unit on average).", "In undoped crystals, on 24 barriers (of 409 meV per formula unit on average), the differences from the RPA are 3% for r²SCAN+rVV10, 4% for r²SCAN, 8% for PBEsol, 4% for LDA and 2% for HSE06.", "The free path is searched twice, the second time harder, and the lower sound one is kept. ", "Our DFT code warns that the Berry phases' mesh is coarse, but 2×2×4 k-points changed 7 polarisations by 0.2% at most.", "Another quasi-random arrangement of the dopants changed 12 uniform barriers by 4% on average, and 19 meV per formula unit at most."], "starting_state": {"r²SCAN+rVV10": {"a_A": 3.36, "c_A": 4.951, "c_over_a": 1.474, "mean_u": 0.4065, "least_and_most_buckling_of_a_column_A": [0.2, 0.6], "volume_per_cation_site_A3": 24.2, "by_element": {"Al": {"coordination": 4.0, "bond_A": 1.922, "bader_charge_e": 2.49}, "Sc": {"coordination": 4.1, "bond_A": 2.097, "bader_charge_e": 1.88}, "Y": {"coordination": 4.2, "bond_A": 2.226, "bader_charge_e": 1.96}, "N": {"coordination": 3.7, "bond_A": 1.978, "bader_charge_e": -2.24}}, "mean_stress_in_the_plane_GPa": 2.3}, "gap_eV": {"r²SCAN+rVV10": 3.38, "HSE06": 4.19}}, "uniform_reversal": {"by the layered hexagonal structure": {"motion": "Each buckled layer flattens, and buckles the other way.", "barrier_meV_per_formula_unit": {"r²SCAN+rVV10": 166.5, "r²SCAN": 177.6, "PBEsol": 126.3, "LDA": 119.7, "HSE06": 164.2}, "polarisation_uC_per_cm2": {"r²SCAN+rVV10": 94.1, "r²SCAN": 95.4, "PBEsol": 90.7, "LDA": 89.9}, "steepest_slope_as_a_field_there_and_back_MV_per_cm": {"r²SCAN+rVV10": [17.7, 17.9], "r²SCAN": [18.3, 18.5], "PBEsol": [14.2, 14.3], "LDA": [14.1, 14.0]}, "reversed_state's_energy_meV_per_formula_unit": {"r²SCAN+rVV10": 3.6, "r²SCAN": 3.5, "PBEsol": 3.4, "LDA": 3.8}, "r²SCAN+rVV10": {"anions'_mean_travel_against_the_cations_A": 0.925, "effective_charge_of_an_anion_over_that_travel_e": -3.07, "images": {"charge_switched_uC_per_cm2": [0.0, 6.4, 15.3, 26.9, 44.0, 67.4, 94.8, 120.8, 143.6, 160.2, 172.4, 181.6, 188.2], "energy_meV_per_formula_unit": [0.0, 7.4, 28.8, 59.9, 102.1, 146.1, 165.9, 148.0, 106.8, 66.9, 34.1, 11.3, 3.6], "largest_force_left_eV_per_A": 0.03}}, "top": {"r²SCAN+rVV10": {"a_A": 3.36, "c_A": 4.523, "c_over_a": 1.346, "mean_u": 0.5007, "least_and_most_buckling_of_a_column_A": [-0.01, 0.01], "volume_per_cation_site_A3": 22.11, "by_element": {"Al": {"coordination": 3.7, "bond_A": 1.9, "bader_charge_e": 2.51}, "Sc": {"coordination": 4.4, "bond_A": 2.073, "bader_charge_e": 1.86}, "Y": {"coordination": 4.7, "bond_A": 2.19, "bader_charge_e": 1.93}, "N": {"coordination": 3.8, "bond_A": 1.965, "bader_charge_e": -2.24}}, "mean_stress_in_the_plane_GPa": -16.7}, "gap_eV": {"r²SCAN+rVV10": 1.46, "HSE06": 2.19}}}}, "lowest_free_path_found": {"search": "PET-MAD relaxed 10 paths, towards 1 reversed state. The one that was kept, by its r²SCAN+rVV10 top, began as the route by the layered hexagonal structure, taken by single columns. It has 14 high summits in PET-MAD, of which r²SCAN+rVV10 refined 1.", "barrier_meV_per_formula_unit": {"r²SCAN+rVV10": 53.7, "r²SCAN": 53.5, "PBEsol": 47.9, "LDA": 47.3, "HSE06": 51.7}, "r²SCAN+rVV10": {"barrier_eV_per_cell": 2.58, "barrier_over_the_lowest_uniform_one": 0.32, "columns_at_the_top": {"under a fifth of the way": 10, "on their way": 3, "over four fifths of the way": 11}}, "top": {"r²SCAN+rVV10": {"a_A": 3.36, "c_A": 4.91, "c_over_a": 1.461, "mean_u": 0.4985, "least_and_most_buckling_of_a_column_A": [-0.58, 0.58], "volume_per_cation_site_A3": 24.0, "by_element": {"Al": {"coordination": 3.9, "bond_A": 1.909, "bader_charge_e": 2.49}, "Sc": {"coordination": 4.1, "bond_A": 2.095, "bader_charge_e": 1.88}, "Y": {"coordination": 4.2, "bond_A": 2.229, "bader_charge_e": 1.97}, "N": {"coordination": 3.7, "bond_A": 1.967, "bader_charge_e": -2.24}}, "mean_stress_in_the_plane_GPa": -1.2}, "gap_eV": {"r²SCAN+rVV10": 2.68, "HSE06": 3.49}}}, "changes": {"from": "Al0.67Sc0.33N with Y on 8.33% of the cation sites, as a (0001) film at 0% biaxial strain", "the barrier to uniform reversal by the layered hexagonal structure, in meV per formula unit": {"r²SCAN+rVV10": -56.8, "r²SCAN": -56.8, "PBEsol": -53.0, "LDA": -53.8, "HSE06": -56.1, "methods_agree_on_the_sign": "yes"}, "the barrier on the lowest free path found, in meV per formula unit": {"r²SCAN+rVV10": -13.9, "r²SCAN": -11.9, "PBEsol": -13.7, "LDA": -16.3, "HSE06": -11.3, "methods_agree_on_the_sign": "yes"}, "the polarisation that reverses by the layered hexagonal structure, in μC/cm²": {"r²SCAN+rVV10": -7.4, "r²SCAN": -7.1, "PBEsol": -8.2, "LDA": -8.8, "methods_agree_on_the_sign": "yes"}}, "r²SCAN+rVV10_structure_at_the_top_by_the_layered_hexagonal_structure": {"cell_A": [[10.08, 0.0, 0.0], [0.0, 11.639, 0.0], [0.0, 0.0, 9.046]], "fractional_positions": {"Al": "0.0000 0.0091 0.9792; 0.1629 0.2420 0.9833; 0.0008 0.1571 0.2392; 0.9940 0.0010 0.4730; 0.1618 0.2418 0.4706; 0.9957 0.1512 0.7135; 0.1640 0.9272 0.2323; 0.9925 0.4973 0.4720; 0.9920 0.6753 0.7222; 0.1593 0.9214 0.7205; 0.3358 0.1666 0.2294; 0.5028 0.4097 0.2353; 0.5070 0.2468 0.4749; 0.3343 0.4984 0.9801; 0.4978 0.7549 0.9713; 0.5004 0.9243 0.2303; 0.5071 0.7570 0.4823; 0.5027 0.9185 0.7225; 0.8418 0.2343 0.9833; 0.6656 0.1615 0.2360; 0.6671 0.9994 0.4753; 0.8327 0.2363 0.4701; 0.6705 0.1553 0.7184; 0.8307 0.9313 0.2347; 0.6698 0.5038 0.4715; 0.8278 0.7587 0.4831; 0.6701 0.6796 0.7181; 0.8327 0.9246 0.7152", "Sc": "0.1712 0.4032 0.2285; 0.0025 0.4956 0.9816; 0.1669 0.7572 0.9714; 0.1633 0.7558 0.4815; 0.3271 0.9991 0.9793; 0.5042 0.2484 0.9807; 0.3358 0.0013 0.4740; 0.3340 0.1632 0.7247; 0.5074 0.4155 0.7174; 0.3413 0.6713 0.2262; 0.3385 0.4981 0.4710; 0.3402 0.6740 0.7251; 0.6657 0.0000 0.9772; 0.8292 0.3990 0.2324; 0.8320 0.7682 0.9676; 0.6621 0.6785 0.2357", "Y": "0.1626 0.4095 0.7244; 0.9939 0.6741 0.2304; 0.8295 0.4029 0.7223; 0.6669 0.5078 0.9810", "N": "0.9982 0.9988 0.2348; 0.1662 0.2286 0.2340; 0.9992 0.1618 0.4701; 0.1524 0.4076 0.4705; 0.9974 0.9951 0.7181; 0.1507 0.2264 0.7212; 0.0038 0.1654 0.9838; 0.1794 0.4057 0.9841; 0.9982 0.4897 0.2271; 0.1769 0.7698 0.2271; 0.9833 0.6629 0.4841; 0.1545 0.9277 0.4752; 0.9937 0.5188 0.7254; 0.1541 0.7598 0.7241; 0.9959 0.6690 0.9702; 0.1503 0.9271 0.9776; 0.3347 0.0044 0.2299; 0.5023 0.2461 0.2331; 0.3365 0.1799 0.4758; 0.5165 0.4082 0.4750; 0.3319 0.9862 0.7240; 0.5183 0.2404 0.7242; 0.3245 0.1717 0.9795; 0.4858 0.4173 0.9798; 0.3457 0.4926 0.2338; 0.4988 0.7698 0.2336; 0.3461 0.6756 0.4780; 0.5122 0.9161 0.4775; 0.3409 0.5039 0.7196; 0.5143 0.7616 0.7198; 0.3449 0.6609 0.9754; 0.4940 0.9093 0.9759; 0.6627 0.0023 0.2320; 0.8342 0.2252 0.2407; 0.6649 0.1609 0.4712; 0.8314 0.4083 0.4704; 0.6648 0.9968 0.7213; 0.8344 0.2172 0.7139; 0.6801 0.1693 0.9837; 0.8412 0.3917 0.9822; 0.6581 0.4974 0.2387; 0.8216 0.7770 0.2319; 0.6684 0.6714 0.4784; 0.8309 0.9228 0.4788; 0.6645 0.5220 0.7153; 0.8318 0.7621 0.7179; 0.6582 0.6894 0.9744; 0.8450 0.9365 0.9739"}}, "run_times": ["one route's r²SCAN+rVV10 relaxations and elastic bands in our DFT code, with starts and steps from PET-MAD (96 atoms): 500 s on 8 vCPUs (AMD EPYC).", "a search for paths with PET-MAD, and its r²SCAN+rVV10 saddles in our DFT code, 2 runs (96 atoms): 2,144 to 6,696 s each on 16 vCPUs (AMD EPYC, Intel Xeon).", "r²SCAN+rVV10 single points in our DFT code, with a search for lower electronic states and Bader charges (96 atoms): 672 s on 8 vCPUs (Intel Xeon).", "the phases, bands and saddle relaxed again in r²SCAN, in our DFT code, with steps from PET-MAD (96 atoms): 575 s on 8 vCPUs (AMD EPYC).", "r²SCAN single points in our DFT code, with a search for lower electronic states (96 atoms): 223 s on 8 vCPUs (AMD EPYC).", "the phases, bands and saddle relaxed again in PBEsol, in our DFT code, with steps from PET-MAD (96 atoms): 318 s on 8 vCPUs (AMD EPYC).", "PBEsol single points in our DFT code, with a search for lower electronic states (96 atoms): 41 s on 8 vCPUs (AMD EPYC).", "the phases, bands and saddle relaxed again in LDA, in our DFT code, with steps from PET-MAD (96 atoms): 1,347 s on 8 vCPUs (Intel Xeon).", "LDA single points in our DFT code, with a search for lower electronic states (96 atoms): 56 s on 8 vCPUs (AMD EPYC).", "HSE06 single points in our DFT code, with a search for lower electronic states (96 atoms): 58 s on one H100.", "r²SCAN+rVV10 single points in our DFT code, with a search for lower electronic states and Berry phases (96 atoms): 1,247 s on 8 vCPUs (Intel Xeon).", "r²SCAN single points in our DFT code, with a search for lower electronic states and Berry phases (96 atoms): 382 s on 8 vCPUs (AMD EPYC).", "PBEsol single points in our DFT code, with a search for lower electronic states and Berry phases (96 atoms): 141 s on 8 vCPUs (Intel Xeon).", "LDA single points in our DFT code, with a search for lower electronic states and Berry phases (96 atoms): 301 s on 8 vCPUs (Intel Xeon)."]}